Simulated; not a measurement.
{"formula": "Ag2Bi2PdO6", "space_group": "C2/m", "property": "phonon spectrum", "method": {"name": "harmonic phonons by finite displacements in r²SCAN", "program": "Our DFT code for the forces and phonopy 4.13 for the interpolation, with our own scripts for the force constants and sums", "known_error": "In our tests of r²SCAN, 11 of 136 crystals with a measured structure had an imaginary mode, and in 7 crystals whose lowest mode was at 20i to 73i cm⁻¹, VASP's lay within 9 cm⁻¹ of it."}, "notes": ["The force constants are from frozen waves at 6 distinct wavevectors, on a superlattice that is at least 11 Å across.", "The LO–TO splitting is from Born charges and ε∞ found by perturbation theory in our DFT code with r²SCAN.", "The optical frequencies at Γ are without the shift of the longitudinal modes.", "The zone's boundary is listed only where a wave doubles the cell.", "The dispersion's lines are in the reciprocal axes of the conventional cell, and run from Γ up to the wave that doubles the primitive cell. A point with * is interpolated, which is least sure for the lowest branches, and can make a real mode imaginary. At ζ = 0 the longitudinal modes have their shift for that direction.", "A negative frequency is an imaginary one.", "Wavevectors q are in the reciprocal axes of the conventional cell. After ≡ comes the shortest equivalent one.", "The vibrations are calculated without spin–orbit coupling, which can shift them with such heavy atoms.", "The remaining notes are on the crystal's structure and ground state.", "r²SCAN puts Cu's and Ag's filled d levels too high, so such a compound's gap is typically 0.8 to 1.5 eV too narrow, and can close."], "caution": "Some of these results are doubtful; see the notes after them.", "values": {"has_imaginary_modes": true, "most_imaginary_frequency_cm-1": -137, "most_imaginary_at": "q = (0, 0, 1/2)", "highest_frequency_cm-1": 591, "optical_frequencies_at_gamma_cm-1": [-134, 47, 58, 64, 64, 99, 104, 114, 131, 144, 146, 168, 217, 255, 297, 317, 340, 341, 348, 394, 398, 435, 466, 468, 470, 499, 522, 528, 538, 550], "highest_longitudinal_frequency_at_gamma_cm-1": 585, "frequencies_at_zone_boundary_cm-1": {"q = (0, 0, 1/2)": [-137, 12, 14, 53, 61, 64, 72, 82, 93, 98, 128, 142, 153, 156, 159, 175, 256, 309, 328, 336, 345, 347, 357, 388, 436, 468, 469, 473, 498, 501, 543, 562, 579], "q = (1, 0, 0) ≡ (0, 1, 0)": [-52, -27, 43, 48, 52, 66, 73, 75, 102, 102, 140, 145, 163, 168, 190, 215, 266, 275, 295, 302, 362, 374, 388, 391, 420, 462, 471, 498, 524, 532, 533, 549, 551], "q = (1/2, 1/2, 1/2)": [-37, -25, 45, 49, 58, 67, 67, 95, 100, 110, 124, 162, 163, 167, 175, 186, 225, 269, 286, 346, 368, 376, 379, 419, 426, 457, 474, 487, 502, 524, 542, 543, 555], "q = (1/2, 1/2, 0)": [-29, -28, 44, 49, 56, 59, 79, 86, 100, 120, 126, 136, 151, 186, 189, 218, 224, 256, 266, 339, 363, 373, 394, 416, 429, 460, 473, 494, 496, 517, 523, 561, 576], "q = (1, 0, 1/2) ≡ (0, 1, 1/2)": [-16, 46, 56, 57, 63, 64, 68, 85, 98, 130, 135, 148, 162, 164, 168, 172, 274, 283, 283, 296, 367, 369, 378, 400, 405, 462, 464, 496, 501, 523, 535, 559, 578]}, "dispersion_cm-1": {"(ζ, 0, 0)": {"ζ = 0": [-134, 0, 0, 0, 47, 61, 64, 64, 99, 105, 114, 131, 144, 146, 204, 232, 255, 297, 317, 341, 342, 348, 398, 428, 435, 466, 470, 499, 505, 522, 528, 538, 561], "ζ = 1/2*": [-58, 31, 37, 53, 54, 59, 84, 94, 100, 103, 126, 140, 149, 177, 192, 218, 238, 253, 276, 340, 359, 369, 385, 421, 429, 454, 479, 490, 501, 518, 520, 562, 577], "ζ = 1": [-52, -27, 43, 48, 52, 66, 73, 75, 102, 102, 140, 145, 163, 168, 190, 215, 266, 275, 295, 302, 362, 374, 388, 391, 420, 462, 471, 498, 524, 532, 533, 549, 551]}, "(0, ζ, 0)": {"ζ = 0": [-134, 0, 0, 0, 47, 58, 64, 74, 99, 104, 114, 144, 146, 168, 194, 217, 255, 297, 329, 340, 341, 348, 394, 398, 435, 468, 470, 499, 518, 528, 538, 540, 550], "ζ = 1/2*": [-75, -23, 27, 41, 51, 58, 73, 75, 101, 109, 118, 139, 148, 180, 185, 217, 256, 259, 308, 336, 361, 362, 391, 409, 412, 465, 472, 498, 522, 531, 535, 545, 550], "ζ = 1": [-52, -27, 43, 48, 52, 66, 73, 75, 102, 102, 140, 145, 163, 168, 190, 215, 266, 275, 295, 302, 362, 374, 388, 391, 420, 462, 471, 498, 524, 532, 533, 549, 551]}, "(0, 0, ζ)": {"ζ = 0": [-134, 0, 0, 0, 47, 58, 64, 64, 99, 111, 114, 131, 144, 146, 169, 219, 255, 297, 317, 341, 342, 348, 395, 398, 435, 466, 468, 470, 499, 522, 528, 538, 580], "ζ = 1/4*": [-135, 9, 9, 51, 54, 61, 61, 78, 96, 108, 122, 128, 144, 151, 164, 203, 256, 303, 322, 338, 344, 347, 378, 392, 436, 468, 468, 472, 499, 506, 541, 551, 580], "ζ = 1/2": [-137, 12, 14, 53, 61, 64, 72, 82, 93, 98, 128, 142, 153, 156, 159, 175, 256, 309, 328, 336, 345, 347, 357, 388, 436, 468, 469, 473, 498, 501, 543, 562, 579]}}, "density_of_states": {"bin_width_cm-1": 40, "percent_of_modes": [4, 13, 10, 9, 6, 3, 5, 3, 5, 8, 5, 6, 8, 8, 3], "percent_imaginary": 4.2}, "mean_frequency_cm-1": null, "zero_point_energy_meV_per_atom": null, "vibrational_entropy_J_per_K_mol_atoms": null, "isochoric_heat_capacity_J_per_K_mol_atoms": null}, "structure": {"cell": {"a": 5.729, "b": 10.833, "c": 6.19, "beta": 94.27}, "sites": [["Ag", "4g", 0, 0.1335, 0], ["Bi", "4h", 0, 0.3434, 0.5], ["Pd", "2c", 0, 0, 0.5], ["O", "4i", 0.3211, 0, 0.6614], ["O", "8j", 0.1304, 0.136, 0.3197]], "relaxed_in": "r²SCAN", "starting_structure": "a calculated one from the Alexandria database"}, "ground_state": {"method": "r²SCAN", "program": "our DFT code", "energy_above_hull_meV_per_atom": 140, "magnetic_order": "none"}, "notes_on_the_results": {"notes": ["There are imaginary modes at 6 of the 6 wavevectors that were calculated. The lowest calculated mode is 137i cm⁻¹ at q = (0, 0, 1/2). It has 82% of its kinetic energy on O and 16% on Bi. O moves furthest. So the crystal would distort at 0 K, unless zero-point motion prevents it. Heat can make such a structure stable, which harmonic phonons can't show.", "The sums over the modes don't count as values, since they need every mode to be real. With every imaginary mode, which is 4.2% of all, taken as a real one of the same size, the sums over the zone give a mean frequency of 267 cm⁻¹, a zero-point energy of 49.7 meV per atom, and at 298 K an entropy of 29.1 and a heat capacity of 20.9 J/(K·mol of atoms). The lowest gap in the spectrum runs from 443 to 451 cm⁻¹."]}, "run_times": {"this_property": ["Our DFT code, r²SCAN single point, 91 runs: from 10 s (11 atoms, 288 k-points) to 90 s (22 atoms, 144 k-points) on 16 vCPUs, summing to 73 min.", "Our DFT code, r²SCAN DFPT permittivity and Born charges with their ground state (11 atoms, 120 k-points, further k-points of its own for the field's response): 46 s on 16 vCPUs (Intel Xeon).", "phonopy, phonon spectrum and thermal properties from given force constants (11 atoms): 5 s on 4 vCPUs (AMD EPYC).", "phonopy, phonon density of states from given force constants (11 atoms): 3 s on 4 vCPUs (AMD EPYC).", "phonopy, phonon dispersion from given force constants (11 atoms): 2 s on 4 vCPUs (AMD EPYC).", "Together these used 20 vCPU-hours."]}}